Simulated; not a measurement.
{"formula": "Cu4Zn3", "space_group": "I4/mmm", "property": "optical response and colour of a metal", "method": {"name": "r²SCAN", "program": "dft", "known_error": "In our tests on 21 metals, its reflectance near 633 nm missed the measured one by 4 percentage points in the median, but by 19 to 28 in copper, TiN and AuAl₂, and in an earlier test by 38 in VN."}, "notes": ["The spectrum is that of independent particles, without local fields or spin–orbit coupling. The free electrons' damping isn't calculated, but taken as 0.1 eV. The transitions between bands are smeared by 0.1 eV, and their lifetimes, which would smooth peaks and dips, are left out.", "A reflectance is a flat surface's at normal incidence, and the colour is that of its mirror reflection in daylight. They and ε are means over polarisations. The film is free-standing and has that mean ε, and the sunlight is AM1.5G. The sphere is far smaller than the wavelength, and a value for a range is a mean over photon energy. The dip is the lowest clear local minimum from 390 to 750 nm, and its place is only rough.", "r²SCAN puts the filled d bands of Cu too high, so any transitions from them begin too low, in a true metal by some tenths of an eV.", "The lowest plasmon is taken as the first energy at which ε₁ rises through zero with an ε₂ under 2, or under 5 if that zero is sharp. The strongest peak of energy loss can lie far higher. Over 8 eV ε₁ often grazes zero, so the plasmon can be many eV wide, and another zero could have counted. Its energy hasn't been tested against measurement."], "structure": {"cell": {"a": 2.948, "c": 19.926}, "sites": [["Cu", "4e", 0, 0, 0.1393], ["Cu", "4e", 0, 0, 0.4293], ["Zn", "2a", 0, 0, 0], ["Zn", "4e", 0, 0, 0.2909]], "relaxed_in": "r²SCAN", "starting_structure": "a calculated one from the Alexandria database"}, "values": {"unscreened_plasma_energy_of_free_electrons_eV": 9.15, "least_unscreened_plasma_energy_over_polarisations_eV": 9.03, "polarisation_of_plasmon_and_onset": "none, as they are those of the mean ε", "lowest_plasmon_eV": 12.96, "interband_onset_eV": null, "reflectance_percent": {"450 nm": 37, "550 nm": 77, "633 nm": 90, "650 nm": 91}, "permittivity_at_633_nm": {"ε1": -15, "ε2": 3.4}, "dip_in_reflectance": {"wavelength_nm": 440, "reflectance_percent": 36}, "interband_ε2": {"0.5 eV": 54, "0.75 eV": 12, "1 eV": 4.8, "1.25 eV": 2.3, "1.5 eV": 1.6, "2 eV": 2.4, "3 eV": 9.5, "5 eV": 5.5}, "plasmonic_quality_−ε1/ε2_at_633_nm": 4.6, "colour_CIELAB": {"L*": 90, "a*": -2, "b*": 32, "C*": 32}, "sunlight_absorbed_by_an_opaque_piece_percent": 17, "daylight_through_a_10_nm_film_percent": 52, "width_of_hyperbolic_range_eV": 0.0, "absorption_of_a_small_sphere_in_water_um2_per_um3": {"400 to 700 nm": 28, "700 to 1350 nm": 0.62}, "mean_interband_ε2_from_800_to_2500_nm": 9.6}, "ground_state": {"method": "r²SCAN", "program": "dft", "energy_above_hull_meV_per_atom": 38, "magnetic_order": "none"}, "notes_on_the_results": {"notes": ["The free electrons' plasma energy is 9.15 eV (9.2 across c and 9.0 along c). The mean ε₁ first rises through zero at 2.83 eV, but with an ε₂ of 6.9 that is too damped to count as a plasmon. The lowest zero that is sharp, or has little loss, is the plasmon at 12.96 eV. By axis, the lowest plasmons are: none under 8 eV across c and 2.71 eV along c.", "Up to 8 eV, the mean ε₂ of the transitions between bands has a local peak of 11 at 3.3 eV. It is already over 1 at 0.3 eV, the lowest energy that is looked at, so no onset is given. A clear window, in which it stays under 1 just above the plasmon, is looked for only where the plasmon lies under 5 eV.", "At 633 nm, depending on the polarisation, it reflects 87% across c and 96% along c, a contrast of 8 points by the unrounded values.", "Between 0.5 and 5 eV, a small sphere of it in water absorbs with its most prominent peak at 2.55 eV, where its cross-section for each volume is 67 μm² per μm³ and ε is −3.5 + 2.3i for the polarisation that absorbs most. By 5 eV that cross-section has risen further, to 96. The sphere's plasmon needs ε₁ near −3.5 and a small ε₂.", "From 2.71 eV to 3.23 eV, ε₁ is negative for one polarisation and positive for another. But to count as hyperbolic it has to be larger in size than ε₂ in both, and no such range is 0.05 eV wide. Within that stretch it comes nearest at 2.76 eV, where ε is −2.3 + 6.9i across c and 1.3 + 3.6i along c.", "The remaining notes are on the crystal's structure and ground state.", "Another structure of this formula, one from Alexandria in space group Immm, lies 29 meV per atom below the crystal."]}, "run_times": {"this_property": ["r²SCAN single point with independent-particle optics (7 atoms, 675 k-points, 87 bands, k·p interpolation between the k-points): 63 s on 4 vCPUs (Intel Xeon)."]}}